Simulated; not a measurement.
{"formula": "Co24Pt5", "space_group": "I-43m", "property": "magnetocrystalline anisotropy and orbital moments", "method": {"name": "r²SCAN with spin–orbit coupling, by second variation with a local stand-in for r²SCAN's exchange–correlation kernel in the spins' response", "program": "dft", "known_error": "We haven't tested its orbital moments against measurements."}, "notes": ["Orbital moments are means over a site's atoms, within atomic spheres, in second variation, and positive where parallel to the atom's spin.", "The finest k-mesh has 125 points, with 185 empty bands and a smearing of 0.1 eV.", "An element's sites are numbered as they come in the structure.", "The remaining notes are on the crystal's structure and ground state.", "r²SCAN puts the magnetic metals Cr, Fe and Co too low in energy beside many of their compounds, so one that has been made can seem unstable, most of all where that element is among its competing phases.", "r²SCAN can give a metal moments that are too large, or that the real one lacks, and can choose the wrong order."], "values": {"anisotropy_constant_MJ_per_m3": null, "spin_magnetisation_T": 1.62, "orbital_moments_μB": {"spins along a": {"Co1": 0.049, "Co2": 0.061, "Pt1": 0.077, "Pt2": 0.1}}}, "structure": {"cell": {"a": 8.771}, "sites": [["Co", "24g", 0.0913, 0.0913, 0.2823], ["Co", "24g", 0.1422, 0.1422, 0.5293], ["Pt", "2a", 0, 0, 0], ["Pt", "8c", 0.3143, 0.3143, 0.3143]], "relaxed_in": "r²SCAN", "starting_structure": "a calculated one from the Alexandria database"}, "ground_state": {"method": "r²SCAN", "program": "dft", "energy_above_hull_meV_per_atom": 43, "magnetic_order": "ferromagnetic"}, "notes_on_the_results": {"notes": ["Spin–orbit coupling is added to the collinear state by second variation. In r²SCAN the spin moments within atomic spheres are Co1 2.00, Co2 2.03, Pt1 0.27, Pt2 0.35 μB.", "The crystal and its order are cubic, so to second order in the coupling no direction is favoured. The fourth-order constant that is left isn't calculated. In a metal it is usually some hundredths of a MJ/m³, but can be much more where an atom has a large orbital moment."]}, "run_times": {"this_property": ["r²SCAN single point with force-theorem magnetic anisotropy (29 atoms, 5×5×5 k-mesh, spin-polarised): 5.3 min on 16 vCPUs (Intel Xeon)."]}}